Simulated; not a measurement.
{"property": "how strain changes a hop's barrier", "host": "rock-salt MgO", "formula": "MgO", "defect": "an interstitial Sn", "symbol": "Sn_i", "method": "Plane-wave PAW DFT, in a supercell of 160 sites with one k-point away from Γ, Gaussian smearing of 0.01 eV and no symmetry, at 0 K and without vibrations, dispersion or spin–orbit coupling. The starts are the lowest form and the highest saddle of the lowest path for long-range travel that a search with elastic bands had found in r²SCAN, without strain and with an older build. r²SCAN relaxed the atoms to 0.005 eV/Å without strain, and to 0.01 at each strain of the series. The saddle, to twice those forces, came from a minimum-mode search that tested its curvature and order once but not its ends, and was mostly followed by relaxations across that mode and our own Newton steps along it. HSE06 and PBEsol each moved the atoms again, without strain. Each method has its own lattice and elastic constants, and its cutoff's middle is 570 eV in r²SCAN, 510 eV in HSE06 and 510 eV in PBEsol. Each relaxed cell was searched for lower electronic states. A strained one starts from the unstrained structure and magnetic order, so another form may come lower under strain. Dipoles come from the stress less the perfect supercell's, averaged over the defect's own symmetry. Charged formation energies have Kumagai and Oba's correction, with r²SCAN's static permittivity and its slope in the strain. Their dipoles take the band edge's own slope, in place of the program's estimated offset. A barrier is a plain difference of energies.", "known_error": "This kind missed its check against measurements. The main methods missed five measured migration volumes, all small, by 93% of their mean size on average. Only one was in a host with a gap, germanium, where r²SCAN has the right sign but over twice the size. No saddle's anisotropy was checked. A migration volume can depend on the supercell's size, mostly in oxides and Ge. In r²SCAN a larger supercell changed 13 of 77 migration volumes by over 10% and 0.5 Å³, with a median of 19% among those. Ten of them were among the 32 in oxides, and two among the five in Ge.", "definitions": "Strain and stress are positive in tension. The conventional cell's a lies along x and its b in the plane of x and y, and tensors are listed as xx, yy, zz, yz, xz and xy. The elastic dipole is minus the formation energy's slope in the strain, with the atoms' chemical potentials fixed. The relaxation volume is that energy's slope in the pressure, where 1 Å³ is 6.24 meV/GPa. It's the crystal's change of volume at a fixed number of sites. An atom's listed neighbours are only its nearest, and may leave out bonds that are over about a tenth longer. A charged defect's values depend on where its electrons go, and have the Fermi level tied to the valence band's top unless they name the conduction band. Where a strain splits either edge, dipoles and slopes take its mean. The barrier is the saddle's energy over the lowest form's, which needn't lie beside it, and leaves out the defect's formation. The migration dipole is the saddle's less the mean over the lowest form's orientations, and a positive migration volume means that pressure raises the barrier. Under biaxial strain the crystal is a film on the named plane with a free face, and under uniaxial stress a bar along the named direction with free sides, both by linear elasticity. Slopes are for the printed orientation under each equivalent plane or direction. The series takes at each sign the one that lowers the energy most, as if the defect could turn, and does so for the form and the saddle separately, so it gives the easiest copy of this hop, which needn't be enough for long-range travel. The barrier's slopes hold only while a strain splits the lowest form's orientations by less than kT.", "notes": ["In its lowest form the added Sn has taken a site of Mg, and the atom between the sites is the Mg that it ousted.", "This charge needn't be the stable one at a given Fermi level."], "host_crystal": {"space_group": "Fm-3m", "a_b_c_Å": {"r²SCAN": [4.204, 4.204, 4.204], "HSE06": [4.202, 4.202, 4.202], "PBEsol": [4.215, 4.215, 4.215]}, "volume_per_atom_Å3": {"r²SCAN": 9.29, "HSE06": 9.27, "PBEsol": 9.36}, "bulk_modulus_GPa": {"r²SCAN": 167, "HSE06": 167, "PBEsol": 157}, "elastic_constants_in_r²SCAN_GPa": {"C11": 310, "C12": 95, "C44": 157}, "band_gap_eV": {"r²SCAN": 5.69, "HSE06": 6.55, "PBEsol": 4.62}, "gap_under_pressure_meV_per_GPa": {"r²SCAN": 61.2, "HSE06": 64.5, "PBEsol": 61.0}}, "lowest_form": {"charge": 4, "net_spin_μB": 0, "structure_in_r²SCAN": {"point_group_within_0.1_Å": "m", "in_words": "One Sn has 6 O at 2.04 to 2.09 Å and 1 Mg at 2.83 Å, and lies on a site of Mg, which in the perfect crystal has 6 neighbours at a mean 2.10 Å. One Mg lies between the sites, with 4 O at 1.81 to 1.85 Å and 4 Mg at 2.24 to 2.29 Å. The host's other largest moves are Mg by 0.49 Å, Mg by 0.49 Å, Mg by 0.44 Å and Mg by 0.36 Å.", "nearest_atoms_Å": ["Mg -0.56 -1.61 -1.61", "Sn 0.56 1.61 1.61", "O -1.57 -2.68 -2.67", "O -1.56 -0.51 -0.52", "O 0.57 -0.53 -2.60", "O 0.56 -2.60 -0.53", "O 0.56 3.65 1.57", "O 0.56 1.57 3.65", "O 2.63 1.56 1.57", "O -1.49 1.56 1.56", "O 0.58 -0.48 1.58", "O 0.58 1.58 -0.48", "Mg 0.85 -0.38 -0.38", "Mg -1.81 -0.25 -2.93", "Mg -1.81 -2.93 -0.25", "Mg 0.83 -2.89 -2.89"]}, "Bader_charges_and_volumes_in_r²SCAN": "Sn +2.51 e and 9.3 Å³; Mg +1.65 e and 4.0 Å³; the perfect host's Mg +1.74 e and 4.4 Å³; the perfect host's O -1.74 e and 14.1 Å³", "elastic_dipole_eV": {"r²SCAN": [40.4, 38.2, 38.2, 0.1, 0.3, 0.3], "HSE06": [39.6, 37.3, 37.3, 0.1, 0.3, 0.3], "PBEsol": [39.6, 37.5, 37.5, 0.1, 0.3, 0.3]}, "relaxation_volume_Å3": {"r²SCAN": 37.4, "HSE06": 36.6, "PBEsol": 38.9}, "relaxation_volume_with_the_Fermi_level_at_the_conduction_band_Å3": {"r²SCAN": 76.6, "HSE06": 77.9, "PBEsol": 78.0}}, "saddle": {"charge": 4, "net_spin_μB": 0, "structure_in_r²SCAN": {"point_group_within_0.1_Å": "m", "in_words": "One Sn lies between the sites, with 4 O at 1.90 to 2.11 Å, 1 O at 2.27 Å, 2 Mg at 2.48 to 2.50 Å and 2 Mg at 2.73 Å. One Mg lies between the sites, with 3 O at 1.81 to 1.95 Å, 1 O at 2.20 Å, 1 Mg at 2.27 Å, 1 Sn at 2.48 Å and 2 Mg at 2.51 to 2.52 Å. A site of Mg, which in the perfect crystal has 6 neighbours at a mean 2.10 Å, is empty, with 2 O at 1.70 to 1.71 Å and 4 O at 2.34 to 2.42 Å from its middle. The host's other largest moves are Mg by 0.70 Å, Mg by 0.54 Å, O by 0.44 Å and O by 0.41 Å.", "nearest_atoms_Å": ["Mg 0.87 0.88 -0.24", "Sn -0.85 -0.86 0.16", "O 0.01 0.02 1.77", "O -0.08 -0.08 -1.64", "O 2.32 -0.17 0.07", "O -0.15 2.34 0.07", "O -2.40 0.23 0.06", "O 0.22 -2.43 0.07", "O 1.98 1.99 -1.79", "O -1.96 -1.96 1.80", "Mg 2.45 2.46 0.16", "Mg -2.61 -2.63 0.05", "Mg 2.26 -0.14 -2.06", "Mg -0.12 2.29 -2.08", "Mg -2.30 0.12 2.26", "Mg 0.10 -2.31 2.27"]}, "Bader_charges_and_volumes_in_r²SCAN": "Sn +2.29 e and 10.0 Å³; Mg +1.69 e and 4.2 Å³", "elastic_dipole_eV": {"r²SCAN": [60.2, 60.2, 25.0, 0.9, 0.9, -4.5], "HSE06": [59.3, 59.3, 24.7, 0.8, 0.8, -4.4], "PBEsol": [58.0, 58.0, 24.9, 0.8, 0.8, -3.8]}, "relaxation_volume_Å3": {"r²SCAN": 46.6, "HSE06": 45.9, "PBEsol": 47.8}, "relaxation_volume_with_the_Fermi_level_at_the_conduction_band_Å3": {"r²SCAN": 85.8, "HSE06": 87.2, "PBEsol": 86.9}}, "hop": {"largest_moves_between_its_ends": "Mg by (1.3, 1.3, -0.3) Å, Mg by (0.8, 0.8, 1.1) Å and Sn by (1.0, 1.0, 0.0) Å", "barrier_eV": {"r²SCAN": 3.37, "HSE06": 3.32, "PBEsol": 3.02}, "migration_dipole_eV": {"r²SCAN": [21.4, 21.4, -13.8, 0.9, 0.9, -4.5], "HSE06": [21.4, 21.4, -13.3, 0.8, 0.8, -4.4], "PBEsol": [19.9, 19.9, -13.2, 0.8, 0.8, -3.8]}, "migration_volume_Å3": {"r²SCAN": 9.3, "HSE06": 9.4, "PBEsol": 9.0}, "slopes_of_the_barrier": {"meV_per_%_of_biaxial_strain": {"(0 0 1)": {"r²SCAN": -513, "HSE06": -512, "PBEsol": -480}, "(0 1 0), (1 0 0)": {"r²SCAN": 55, "HSE06": 55, "PBEsol": 57}}, "meV_per_%_of_strain_under_uniaxial_stress": {"[1 1 0]": {"r²SCAN": -196, "HSE06": -199, "PBEsol": -185}, "[1 -1 0]": {"r²SCAN": -291, "HSE06": -290, "PBEsol": -266}, "[1 0 -1], [0 1 -1]": {"r²SCAN": 35, "HSE06": 35, "PBEsol": 35}, "[0 1 1], [1 0 1]": {"r²SCAN": 17, "HSE06": 17, "PBEsol": 18}}}, "classical_rates_with_an_assumed_prefactor_of_1e13_per_s": {"at_400_°C": {"log10_of_hops_per_s": {"r²SCAN": -12.2, "HSE06": -11.8, "PBEsol": -9.6}, "factor_at_1_GPa_of_pressure": {"r²SCAN": 0.37, "HSE06": 0.36, "PBEsol": 0.38}, "range_of_the_methods_in_decades": 2.6}}}, "agreement_of_the_methods": "Each of the defect's volumes and slopes has 3 methods. Of the 11 that aren't close to zero, they agree on every sign, and their range is a median 5% of the largest size.", "series_in_r²SCAN": {"hydrostatic_pressure": {"volume_change_%": [-1.5, 0.0, 1.5], "pressure_GPa": [2.58, 0.0, -2.42], "lowest_form": {"mean_distance_from_Sn_to_its_6_nearest_O_Å": [2.056, 2.062, 2.067]}, "saddle": {"mean_distance_from_Sn_to_its_4_nearest_O_Å": [1.977, 1.982, 1.987]}, "barrier_eV": [3.513, 3.368, 3.224]}, "biaxial_strain_on_(0 0 1)_unless_another_is_named": {"strain_%": [-2.0, -1.0, 0.0, 1.0, 2.0], "stress_GPa": [-7.88, -3.7, 0.0, 3.26, 6.12], "volume_change_per_unit_strain": 1.39, "lowest_form": {"plane": ["(1 0 0)", "(1 0 0)", null, "(0 0 1)", "(0 0 1)"], "mean_distance_from_Sn_to_its_6_nearest_O_Å": [2.05, 2.056, 2.062, 2.067, 2.072]}, "saddle": {"plane": ["(0 1 0)", "(0 1 0)", null, "(0 0 1)", "(0 0 1)"], "mean_distance_from_Sn_to_its_4_nearest_O_Å": [1.973, 1.978, 1.982, 1.984, 1.986]}, "barrier_eV": [3.282, 3.328, 3.368, 2.926, 2.573]}, "uniaxial_stress_along_[1 1 0]_unless_another_is_named": {"strain_%": [-1.0, 0.0, 1.0], "stress_GPa": [-3.4, 0.0, 3.19], "volume_change_per_unit_strain": 0.66, "lowest_form": {"direction": ["[0 1 -1]", null, "[1 1 0]"], "mean_distance_from_Sn_to_its_6_nearest_O_Å": [2.059, 2.062, 2.064]}, "saddle": {"direction": ["[1 0 -1]", null, "[1 -1 0]"], "mean_distance_from_Sn_to_its_4_nearest_O_Å": [1.98, 1.982, 1.985]}, "barrier_eV": [3.339, 3.368, 3.1]}}, "run_times": ["r²SCAN relaxation and search for lower states of the perfect supercell, in the DFT code (160 atoms): 104 s on 8 vCPUs (AMD EPYC).", "r²SCAN relaxation and search for lower states, in the DFT code (161 atoms): 156 s on 8 vCPUs (Intel Xeon).", "r²SCAN relaxations and searches for lower states under strain of the perfect supercell, in the DFT code, 8 runs (160 atoms): 143 to 324 s each on 8 vCPUs (AMD EPYC).", "r²SCAN relaxations and searches for lower states under strain, in the DFT code (161 atoms): 863 s on 8 vCPUs (Intel Xeon).", "r²SCAN saddle search and search for lower states, in the DFT code (161 atoms): 592 s on 8 vCPUs (Intel Xeon).", "r²SCAN saddle searches and searches for lower states under strain, in the DFT code (161 atoms): 1,468 s on 8 vCPUs (Intel Xeon).", "HSE06 relaxation and search for lower states of the perfect supercell, in the DFT code (160 atoms): 27 s on one H100.", "HSE06 relaxation and search for lower states, in the DFT code (161 atoms): 26 s on one H100.", "HSE06 saddle search and search for lower states, in the DFT code (161 atoms): 28 s on one H100.", "PBEsol relaxation and search for lower states of the perfect supercell, in the DFT code (160 atoms): 60 s on 8 vCPUs (AMD EPYC).", "PBEsol relaxation and search for lower states, in the DFT code (161 atoms): 101 s on 8 vCPUs (AMD EPYC 9755).", "PBEsol saddle search and search for lower states, in the DFT code (161 atoms): 109 s on 8 vCPUs (AMD EPYC 9755)."]}